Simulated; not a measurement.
{"title": "HBr replacing SH on (*Ge)₂(*GeH)Ge(SH), on Ge(100)-(2×1), with one SH and one H on each dimer, and every SH on the same side of the row, at site 2", "sort": "exchange of an end group", "process": "chemical etching, by neutral molecules or atoms in a vacuum, with no ions, light or solvent", "equation": "(*Ge)₂(*GeH)Ge(SH) + HBr(g) → (*Ge)₂(*GeH)GeBr + H₂S(g)", "notation": "A star marks an atom that is bound to the rest of the solid, a dot a dangling bond, and (g) one molecule or atom in the gas.", "surface": "Ge(100)-(2×1), with one SH and one H on each dimer, and every SH on the same side of the row.", "molecules": ["HBr, hydrogen bromide"], "series": [{"series": "A molecule breaks one of a surface atom's bonds (the proton's relay: none; the surface: Ge(100)-(2×1), with one SH and one H on each dimer, and every SH on the same side of the row; the site: 2; the bond: to SH; the atom's end groups: (SH); the atom's bonds to the solid: 3)", "what_changes": "the etchant", "here": "HBr"}], "method": {"slab": "The slab was cut from the bulk crystal, with 7 atomic layers and an H-capped back. The lowest 2 layers and their H are held. The best arrangements from annealing with the learned potential PET-MAD-S were at most 0.01 eV lower in DFT. For this record DFT relaxed all but the 32 held atoms of the slab's 84 (Ge₅₆H₂₄S₄), in a periodic cell of 11.31 by 11.31 Å at 90° (1.28 nm²) that is 27.5 Å high. The cell's sides and the held atoms' places were set beforehand, with our DFT code, another plane-wave PAW code.", "dft": "Plane-wave PAW DFT in VASP 6.6.1, with a cutoff of 500 eV, a 2×2 mesh of k-points shifted from Γ by 0.5 and 0.5 of a step, Gaussian smearing of 0.01 eV and a dipole correction. Each gas is one molecule in a box, at the same cutoff. The PAW datasets are VASP's Br_GW, Ge_GW, Ge_d, H_GW and S_h, whose projectors are applied in real space on slabs. Of an element's two, the one with the d shell as valence is for its atoms in the bonds that the search named, those that leave, those bound to N, O or F before the step, and a gas's. Structures were converged on r²SCAN+rVV10's own forces, to 0.045 eV/Å unless a doubt says otherwise, by our optimiser, in which a learned potential only chooses the next point. Each energy is then a single point from a fresh start, with its total moment held at a whole number. Where a closed shell on a slab had orbitals that polarise easily, or a narrow gap, a start with opposed moments was tried too, and a triplet if that won, if the gap was narrow or, in r²SCAN+rVV10, if one atom had filled and empty levels close together. A molecule with a small gap was tried at other total moments. Other methods began from r²SCAN+rVV10's moments, and on a slab kept an open shell's total. The lowest state is given, and that search can miss a lower one. The values in HSE06-D3(BJ), rev-vdW-DF2 and RPBE are such single points on r²SCAN+rVV10's structures, and not those methods' own minima or saddles. RPBE has no dispersion term, so can put a state that dispersion binds, as it does a large adsorbed molecule, far too high. Short launches in RPBE start each run, seed its spins, and print the charges of r²SCAN+rVV10's orbitals, which they then hold still. Their energies and forces, of which VASP can warn, aren't used. HSE06's exact exchange is on VASP's coarser grid (PRECFOCK = Fast), which by an estimate puts about 1% of such cases off by 0.02 to 0.05 eV, or over 10% of a small value.", "search": "Paths were searched with the potential PET-MAD (PET-MAD-S 1.6, learned from r²SCAN without spin), with D3(BJ) added. From 1 choice of reacting atoms it relaxed 106 poses with the bonds half made, tried to climb from 12 of them to saddles, and drove the bonds from 10 other starts, and found 22 paths, repeats included. 5 of the lowest paths were then tried in DFT. The record gives one that runs downhill from the gas if there is one, and otherwise the lowest, preferring those without side reactions. Each saddle has a negative curvature in DFT, and was followed down on both sides. A lower path, or another reaction altogether, may exist. Any barrier between the gas and the path's start wasn't searched for in DFT. Beside those counts, a second search from 32 new starts, with another learned potential, offered DFT one further path. The path that is given came from it. The lowest product was also sought by a second search, from new starts.", "clusters": "A value “on a cluster” is the slab's in HSE06-D3(BJ), plus the named method's less HSE06-D3(BJ)'s on H11BrGe4S, which is cut from each structure around the reacting atoms, with H on its 8 cut bonds. A gas is its own cluster. Those runs are PySCF's, all-electron and scalar-relativistic (X2C), with density fitting and no counterpoise correction. The functionals are in x2c-TZVPPall with added diffuse functions, and the VV10 and rVV10 terms are evaluated on densities that were converged without them. CCSD(T) is on restricted Hartree–Fock orbitals in x2c-TZVPPall, with a frozen core, and without the empty natural orbitals that MP2 and HSE06 hardly fill. MP2 adds those orbitals and the step to x2c-QZVPPall with diffuse functions, without extrapolating. Whatever the cluster leaves out, such as most of a molecule's binding by dispersion, stays the hybrid's. As a test of the cut, the change from r²SCAN+rVV10 to HSE06-D3(BJ) in the barrier differs by 0.01 eV between cluster and slab, or 2% of that value. In six steps of deposition, ωB97M-V's values on a cluster lay a mean 0.07 eV (6%) from its values on the whole slab in our DFT code, mostly binding more, and 0.19 eV (25%) for one adsorption.", "zero_point_terms": "They are harmonic, from the vibrations of 9 atoms at and around the reacting bonds, with all the others held. DFT's are from central differences of 0.03 Å, which soften the turning of an X–H, so that a free H₂'s or HF's reads up to about 200i cm⁻¹. "}, "known_errors": ["Where 17 saddles from the same search were set against experiments, mostly for small molecules on silicon and metals, r²SCAN+rVV10's energy from the gas was off by 0.38 eV on average (70% of their mean size), and too low in 16. Against seven measured activation energies of eliminations from silanes, halodisilanes and germanes in the gas, r²SCAN+rVV10 with zero-point terms was off by 0.18 eV on average (8%), and missed our mark on the changes between like reactions (0.28 eV off, or about 100% of their mean size). On those molecules ωB97M-V (7%) and CCSD(T) (5%) met our marks. The highest step of one atom's removal didn't predict the measured activation energies of eight whole etches of Si and SiO₂, and missed our mark. Three of those, all by halogens or their atoms, had a stage for which no path to a stable product was found, and the other five were off by 0.8 eV on average (about 80%). These checks, and any counts of repeated searches, are from calculations in our DFT code, another code. The quickest 26 of 28 steps that were searched afresh in both codes had the same sort of outcome, though in one a search found only a part of the path. Their r²SCAN+rVV10 barriers and other energies differed by a mean 0.018 eV (under 2%), and by at most 0.05 eV but for two reaction energies (0.13 and 0.28 eV), whose searches probably found different products. The other 2 weren't compared.", "In a random 44 steps with a whole barrier, a harder search from another seed moved that by a mean 0.04 eV (3%), and lowered no highest saddle by over 0.05 eV, but in two it found only a barrier 0.3 or 0.5 eV (5 or 48%) higher. Of eight with a partial or stray path, it lowered one by 1.05 eV (75% of those barriers' mean). Of 11 with no barrier, it gave a saddle in one. ", "Energies are electronic ones, extrapolated to no smearing, with no zero-point, thermal or entropy terms and no spin–orbit coupling. They hold for this slab and coverage, and the slab's size wasn't varied for this case."], "reacting_bonds": {"mechanism_searched": "The reacting Ge atom gains Br, and the S atom from which it parts gains H.", "site_and_mechanism": "directly", "bonds_to_form": ["Ge49–Br85", "S73–H86"], "bonds_to_break": ["Br85–H86", "Ge49–S73"]}, "outcome": "One saddle was found on the path.", "values": [{"quantity": "barrier", "definition": "The energy of the saddle less that of the path's start.", "eV": {"r²SCAN+rVV10": 0.66, "CCSD(T) on a cluster": 0.79, "HSE06-D3(BJ)": 0.69, "rev-vdW-DF2": 0.52, "RPBE": 0.83, "ωB97M-V on a cluster": 0.69}, "agreement": "The slab's 3 methods with dispersion span 0.17 eV, or 26% of r²SCAN+rVV10's value.", "zero_point_term_to_add_eV": {"r²SCAN+rVV10": 0.02}}, {"quantity": "saddle's energy from the gas", "definition": "The energy of the saddle less that of the reactants apart. It's negative where the saddle lies below the gas's level.", "eV": {"r²SCAN+rVV10": 0.26, "CCSD(T) on a cluster": 0.49, "HSE06-D3(BJ)": 0.25, "rev-vdW-DF2": 0.13, "RPBE": 0.82, "ωB97M-V on a cluster": 0.38}, "agreement": "The slab's 3 methods with dispersion agree on the sign, and span 0.13 eV, or 50% of r²SCAN+rVV10's value. RPBE, without dispersion, has the same sign as r²SCAN+rVV10.", "zero_point_term_to_add_eV": {"r²SCAN+rVV10": 0.06}}, {"quantity": "reverse barrier", "definition": "The energy of the saddle less that of the path's end.", "eV": {"r²SCAN+rVV10": 0.84, "CCSD(T) on a cluster": 1.09, "HSE06-D3(BJ)": 0.89, "rev-vdW-DF2": 0.69, "RPBE": 1.1, "ωB97M-V on a cluster": 1.01}, "agreement": "The slab's 3 methods with dispersion span 0.20 eV, or 24% of r²SCAN+rVV10's value.", "zero_point_term_to_add_eV": {"r²SCAN+rVV10": 0.02}}, {"quantity": "adsorption energy", "definition": "The energy of the path's start less that of the reactants apart. It's negative where the gas binds, before it reacts. Only places near the reacting sites were searched.", "eV": {"r²SCAN+rVV10": -0.4, "CCSD(T) on a cluster": -0.3, "HSE06-D3(BJ)": -0.44, "rev-vdW-DF2": -0.39, "RPBE": -0.01, "ωB97M-V on a cluster": -0.31}, "agreement": "The slab's 3 methods with dispersion agree on the sign, and span 0.05 eV, or 12% of r²SCAN+rVV10's value.", "zero_point_term_to_add_eV": {"r²SCAN+rVV10": 0.04}}, {"quantity": "reaction energy", "definition": "The energy of the products apart less that of the reactants apart. It's negative where the step releases energy. The surface after was relaxed from this path's end, and may not be in its lowest form.", "eV": {"r²SCAN+rVV10": -0.38, "CCSD(T) on a cluster": -0.37, "HSE06-D3(BJ)": -0.38, "rev-vdW-DF2": -0.36, "RPBE": -0.36, "ωB97M-V on a cluster": -0.4}, "agreement": "The slab's 3 methods with dispersion agree on the sign, and span 0.02 eV, or 5% of r²SCAN+rVV10's value. RPBE, without dispersion, has the same sign as r²SCAN+rVV10.", "zero_point_term_to_add_eV": {"r²SCAN+rVV10": 0.01}}, {"quantity": "reaction energy before anything leaves", "definition": "The energy of the path's end less that of the reactants apart.", "eV": {"r²SCAN+rVV10": -0.58, "CCSD(T) on a cluster": -0.6, "HSE06-D3(BJ)": -0.64, "rev-vdW-DF2": -0.56, "RPBE": -0.28, "ωB97M-V on a cluster": -0.63}, "agreement": "The slab's 3 methods with dispersion agree on the sign, and span 0.08 eV, or 14% of r²SCAN+rVV10's value. RPBE, without dispersion, has the same sign as r²SCAN+rVV10.", "zero_point_term_to_add_eV": {"r²SCAN+rVV10": 0.04}}, {"quantity": "desorption energy of what leaves", "definition": "The energy of the products apart less that of the path's end. It includes the surface's relaxation afterwards, and no barrier to it was searched for.", "eV": {"r²SCAN+rVV10": 0.2, "CCSD(T) on a cluster": 0.23, "HSE06-D3(BJ)": 0.26, "rev-vdW-DF2": 0.2, "RPBE": -0.08, "ωB97M-V on a cluster": 0.23}, "agreement": "The slab's 3 methods with dispersion agree on the sign, and span 0.06 eV, or 30% of r²SCAN+rVV10's value. RPBE, without dispersion, has the opposite sign to r²SCAN+rVV10.", "zero_point_term_to_add_eV": {"r²SCAN+rVV10": -0.03}}], "rate_constants": {"about": "log₁₀ of rates in s⁻¹ over one saddle at one site, by harmonic transition-state theory. Each takes its method's energies, and r²SCAN+rVV10's quantum vibrations of the atoms that the zero-point terms cover, with those under 50 cm⁻¹ raised to that. The spread is that of the methods with dispersion. It isn't the whole error, since tunnelling, other paths, anharmonic motion and the other atoms' entropy are left out. None is given where a barrier is too low for the theory, or from a molecule that the method binds by under 3kT. They haven't been checked against measurements, and aren't rates of growth or etching.", "tables": [{"of": "From the gas over the saddle. It's for a free site and an ideal gas at 1 Torr, and holds while adsorbed molecules mostly desorb again. None is given where they would mostly fill the site.", "rates": [{"celsius": 25, "log10_per_second": {"r²SCAN+rVV10": -3.3, "CCSD(T) on a cluster": -7.1, "HSE06-D3(BJ)": -3.1, "rev-vdW-DF2": -1.0, "RPBE": -12.7, "ωB97M-V on a cluster": -5.2}, "spread_in_decades": 6.1}, {"celsius": 250, "log10_per_second": {"r²SCAN+rVV10": -1.0, "CCSD(T) on a cluster": -3.1, "HSE06-D3(BJ)": -0.9, "rev-vdW-DF2": 0.3, "RPBE": -6.3, "ωB97M-V on a cluster": -2.1}, "spread_in_decades": 3.4}, {"celsius": 600, "log10_per_second": {"r²SCAN+rVV10": 0.3, "CCSD(T) on a cluster": -1.0, "HSE06-D3(BJ)": 0.4, "rev-vdW-DF2": 1.1, "RPBE": -2.9, "ωB97M-V on a cluster": -0.3}, "spread_in_decades": 2.1}]}, {"of": "From the path's start over the saddle. The molecule can desorb instead, so this doesn't rank gases by how readily they react.", "rates": [{"celsius": 25, "log10_per_second": {"r²SCAN+rVV10": 0.6, "CCSD(T) on a cluster": -1.5, "HSE06-D3(BJ)": 0.2, "rev-vdW-DF2": 3.0, "RPBE": null, "ωB97M-V on a cluster": 0.3}, "spread_in_decades": 4.5}, {"celsius": 250, "log10_per_second": {"r²SCAN+rVV10": 5.7, "CCSD(T) on a cluster": 4.5, "HSE06-D3(BJ)": 5.4, "rev-vdW-DF2": 7.0, "RPBE": null, "ωB97M-V on a cluster": 5.5}, "spread_in_decades": 2.5}, {"celsius": 600, "log10_per_second": {"r²SCAN+rVV10": 8.3, "CCSD(T) on a cluster": 7.6, "HSE06-D3(BJ)": 8.2, "rev-vdW-DF2": 9.1, "RPBE": null, "ωB97M-V on a cluster": 8.2}, "spread_in_decades": 1.5}]}, {"of": "Backwards from the path's end over the saddle. The molecule can desorb instead, so this doesn't rank gases by how readily they react.", "rates": [{"celsius": 25, "log10_per_second": {"r²SCAN+rVV10": -3.8, "CCSD(T) on a cluster": -8.1, "HSE06-D3(BJ)": -4.6, "rev-vdW-DF2": -1.3, "RPBE": null, "ωB97M-V on a cluster": -6.6}, "spread_in_decades": 6.8}, {"celsius": 250, "log10_per_second": {"r²SCAN+rVV10": 2.1, "CCSD(T) on a cluster": -0.3, "HSE06-D3(BJ)": 1.7, "rev-vdW-DF2": 3.6, "RPBE": null, "ωB97M-V on a cluster": 0.6}, "spread_in_decades": 3.9}, {"celsius": 600, "log10_per_second": {"r²SCAN+rVV10": null, "CCSD(T) on a cluster": null, "HSE06-D3(BJ)": 5.0, "rev-vdW-DF2": null, "RPBE": null, "ωB97M-V on a cluster": null}}]}]}, "notes": ["A separate search over sites and conformers found no product of this equation alone that lies more than 0.05 eV below this path's."], "states": {"about": "All of these are r²SCAN+rVV10's, unless a key names another method. An atom's number is its place in the cell, and a bonded neighbour is any atom within about 1.3 times the sum of the covalent radii, which at a saddle can be a mere contact. Energies count from the surface before the step, with any arriving gas far away. An imaginary wavenumber is from DFT's curvature along a direction that the optimiser's model gave, so its size is roughly a lower limit. Stiff vibrations are the harmonic ones above 1300 cm⁻¹, of the atoms around the reacting bonds alone. A slab's gap and edges are those of the whole thin slab at its k-points, surface states and underside included, so they aren't the material's own. Those points omit Γ, so they can overstate even the slab's gap, and serve only to compare states. Where a molecule has no bound empty level, its LUMO is a state of its box. The dipole is the whole cell's, and is positive where its positive end is on top. Bader's charges are left out where their basins were doubtful, and on a slab with covalent bonds between like atoms, where their signs can mislead. Hirshfeld's are on another scale, and are usually several times smaller. ", "in_order": [{"state": "the surface before the step", "is": "a minimum", "lengths_Å": {"Ge49–S73": 2.27}, "stiff_vibrations_per_cm": [2094, 2643], "bonded_neighbours_Å": {"Ge49": "S73 2.27, Ge42 2.45, Ge41 2.46, Ge52 2.51", "S73": "H74 1.34, Ge49 2.27"}, "hirshfeld_charges_e": {"Ge49": 0.07, "S73": -0.09}, "gap_eV": {"r²SCAN+rVV10": 1.37, "HSE06-D3(BJ)": 1.73}, "band_edges_from_the_vacuum_eV": {"r²SCAN+rVV10": {"highest_filled": -5.39, "lowest_empty": -4.02}, "HSE06-D3(BJ)": {"highest_filled": -5.61, "lowest_empty": -3.87}}, "dipole_e_Å": -0.38}, {"state": "the arriving gas", "is": "a molecule of HBr", "lengths_Å": {"Br85–H86": 1.42}, "stiff_vibrations_per_cm": [2650], "bonded_neighbours_Å": {"Br85": "H86 1.42", "H86": "Br85 1.42"}, "hirshfeld_charges_e": {"Br85": -0.09, "H86": 0.09}, "homo_lumo_gap_eV": {"r²SCAN+rVV10": 6.77, "HSE06-D3(BJ)": 7.31}}, {"state": "the path's start", "is": "a minimum", "energy_eV": -0.4, "lengths_Å": {"Ge49–Br85": 4.38, "S73–H86": 2.05, "Br85–H86": 1.49, "Ge49–S73": 2.28}, "stiff_vibrations_per_cm": [1833, 2120, 2585], "bonded_neighbours_Å": {"Ge49": "S73 2.28, Ge42 2.45, Ge41 2.45, Ge52 2.52", "S73": "H74 1.35, Ge49 2.28", "Br85": "H86 1.49", "H86": "Br85 1.49"}, "hirshfeld_charges_e": {"Ge49": 0.07, "S73": -0.05, "Br85": -0.09, "H86": 0.03}, "gap_eV": {"r²SCAN+rVV10": 1.38, "HSE06-D3(BJ)": 1.74}, "dipole_e_Å": -0.45}, {"state": "the saddle", "is": "a saddle", "energy_eV": 0.26, "lengths_Å": {"Ge49–Br85": 2.81, "S73–H86": 1.35, "Br85–H86": 2.59, "Ge49–S73": 2.56}, "angles_deg": {"H86–Br85–Ge49": 68, "S73–Ge49–Br85": 79, "Br85–H86–S73": 116, "Ge49–S73–H86": 96}, "stiff_vibrations_per_cm": [2047, 2130, 2571], "bonded_neighbours_Å": {"Ge49": "Ge42 2.47, Ge41 2.52, Ge52 2.54, S73 2.56, Br85 2.81", "S73": "H86 1.35, H74 1.39, Ge49 2.56", "Br85": "Ge49 2.81", "H86": "S73 1.35"}, "hirshfeld_charges_e": {"Ge49": 0.1, "S73": 0.08, "Br85": -0.23, "H86": 0.06}, "gap_eV": {"r²SCAN+rVV10": 1.13, "HSE06-D3(BJ)": 1.5}, "dipole_e_Å": -0.31}, {"state": "the path's end", "is": "a minimum", "energy_eV": -0.58, "lengths_Å": {"Ge49–Br85": 2.38, "S73–H86": 1.34, "Br85–H86": 2.83, "Ge49–S73": 5.83}, "stiff_vibrations_per_cm": [2101, 2635, 2666], "bonded_neighbours_Å": {"Ge49": "Br85 2.38, Ge42 2.45, Ge41 2.45, Ge52 2.51", "S73": "H86 1.34, H74 1.34", "Br85": "Ge49 2.38", "H86": "S73 1.34"}, "hirshfeld_charges_e": {"Ge49": 0.08, "S73": -0.09, "Br85": -0.09, "H86": 0.03}, "gap_eV": {"r²SCAN+rVV10": 1.39, "HSE06-D3(BJ)": 1.75}, "dipole_e_Å": -0.55}, {"state": "the surface after the step", "is": "a minimum", "lengths_Å": {"Ge49–Br85": 2.37}, "stiff_vibrations_per_cm": [2102], "bonded_neighbours_Å": {"Ge49": "Br85 2.37, Ge42 2.45, Ge41 2.45, Ge52 2.51", "Br85": "Ge49 2.37"}, "hirshfeld_charges_e": {"Ge49": 0.08, "Br85": -0.11}, "gap_eV": {"r²SCAN+rVV10": 1.39, "HSE06-D3(BJ)": 1.75}, "band_edges_from_the_vacuum_eV": {"r²SCAN+rVV10": {"highest_filled": -5.47, "lowest_empty": -4.09}, "HSE06-D3(BJ)": {"highest_filled": -5.69, "lowest_empty": -3.94}}, "dipole_e_Å": -0.42}, {"state": "the leaving gas", "is": "a molecule of H₂S", "lengths_Å": {"S73–H86": 1.34}, "stiff_vibrations_per_cm": [2693, 2707], "bonded_neighbours_Å": {"S73": "H86 1.34, H74 1.34", "H86": "S73 1.34"}, "hirshfeld_charges_e": {"S73": -0.1, "H86": 0.05}, "homo_lumo_gap_eV": {"r²SCAN+rVV10": 6.16, "HSE06-D3(BJ)": 6.46}}]}, "structures": {"about": "Positions in Å of the reacting groups and the atoms that hold them, with the vacuum along +z. The minima and saddles are r²SCAN+rVV10's. The slab is periodic in its plane, so two bonded atoms may be printed a cell apart.", "the path's start": "Ge41 4.31 4.16 14.00; Ge42 7.16 7.00 14.03; Ge49 6.20 5.11 15.25; Ge52 7.97 3.32 15.32; S73 5.55 5.83 17.31; H74 4.97 4.66 17.66; Br85 8.67 5.17 18.86; H86 7.32 5.42 18.26", "the saddle": "Ge41 4.38 4.19 14.00; Ge42 7.15 7.03 14.06; Ge49 6.29 5.11 15.36; Ge52 7.99 3.23 15.32; S73 4.48 6.01 16.93; H74 3.87 4.79 17.19; Br85 7.77 5.60 17.69; H86 5.24 5.99 18.05", "the path's end": "Ge41 4.30 4.16 14.01; Ge42 7.15 7.02 13.99; Ge49 6.22 5.10 15.20; Ge52 7.99 3.32 15.29; S73 1.94 6.45 18.92; H74 1.80 5.23 18.39; Br85 5.69 5.69 17.44; H86 3.18 6.57 18.44"}, "run_times": ["search for the step's paths with the learned potential PET-MAD and D3(BJ) (86 atoms): 1,070 s on 16 vCPUs (AMD EPYC).", "starts for a second search with the learned potential PET-MAD and D3(BJ) (86 atoms): 416 s on 8 vCPUs (AMD EPYC).", "searches for saddles and their ends with a learned potential, and not DFT (86 atoms): 62 s on one shared H100.", "single points on a second search's paths with the learned potential PET-MAD and D3(BJ) (86 atoms): 30 s on 4 vCPUs (AMD EPYC).", "search for the lowest product with the learned potential PET-MAD and D3(BJ) (86 atoms): 97 s on 16 vCPUs (Intel Xeon).", "first guesses at the step's saddles with the learned potential PET-MAD and D3(BJ) (86 atoms): 212 s on 16 vCPUs (Intel Xeon).", "relaxations with a learned potential, and not DFT (83 atoms): 22 s on one shared H100.", "checks of the proposed structures with the learned potential PET-MAD and D3(BJ) (86 atoms): 24 s on 8 vCPUs (AMD EPYC).", "single points of a molecule or a capped cluster in HSE06-D3(BJ), ωB97M-V, r²SCAN+rVV10, in a triple-zeta basis, in PySCF, 7 runs (2 to 17 atoms): 10 to 167 s each on 8 vCPUs (AMD EPYC, Intel Xeon).", "CCSD(T) of a molecule or a capped cluster in a triple-zeta basis, with MP2 in a quadruple-zeta one, in PySCF, 5 runs (14 to 17 atoms): 502 to 2,105 s each on 16 vCPUs (AMD EPYC, Intel Xeon).", "CCSD(T) of a molecule or a capped cluster in a triple-zeta basis, with MP2 in a quadruple-zeta one, in PySCF, 2 runs (2 to 3 atoms): 7 to 9 s each on 8 vCPUs (AMD EPYC, Intel Xeon)."]}